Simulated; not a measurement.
{"formula": "K2SO4", "space_group": "Pnma", "property": "lattice thermal conductivity", "of": {"temperature_K": 300}, "method": {"name": "the phonons' Boltzmann equation with three-phonon, four-phonon and isotope scattering, and wave-like tunnelling between branches, on forces from r²SCAN", "program": "The DFT code, phono3py 4.13 and FourPhonon 1.3, with our own scripts for the force constants", "known_error": "In our tests near 300 K, some in PBEsol, crystals that were too anharmonic for this method or had imaginary modes came out at 0.3 to 4 times the measured value."}, "notes": ["An element's sites are numbered in the order in which the structure lists them.", "Wavevectors q are in the reciprocal axes of the conventional cell.", "The remaining notes are on the crystal's structure and ground state.", "The gap in r²SCAN is typically 20 to 30% too narrow, by our tests."], "caution": "Some of these results are doubtful; see the notes after them.", "values": {"conductivity_W_per_m_K": null}, "structure": {"cell": {"a": 7.459, "b": 5.74, "c": 10.038}, "sites": [["K", "4c", 0.0115, 0.25, 0.2013], ["K", "4c", 0.3295, 0.25, 0.9105], ["S", "4c", 0.2672, 0.25, 0.58], ["O", "4c", 0.2013, 0.25, 0.4399], ["O", "4c", 0.4652, 0.25, 0.5834], ["O", "8d", 0.1976, 0.0388, 0.6482]], "relaxed_in": "r²SCAN", "starting_structure": "a measured one from the Crystallography Open Database"}, "ground_state": {"method": "r²SCAN", "program": "dft", "energy_above_hull_meV_per_atom": 0, "magnetic_order": "none"}, "notes_on_the_results": {"notes": ["The conductivity isn't settled, since the calculation gives its phonons a mean width of 14.6% of their frequencies, which is too wide for the method, whose limit is 8%. That width may be the method's error, since the crystal has stiff bonds, with phonons up to 1186 cm⁻¹, and where such bonds swing, as in a molecular ion, this method can overstate four-phonon scattering. Without four-phonon scattering, whose calculated rates are unsure once they are so high, the mean width would be 2.5%. The fitted force constants give no imaginary phonon.", "The solution itself came to 0.66 W/(m K), as a mean over directions. That and the figures below may be far off, and count as no values. In our tests, crystals that were too anharmonic mostly came out at 0.4 to 0.9 times their measured conductivities, but CuI at 4 times. The force constants were fitted to the forces in 50 randomly displaced supercells, with Born charges found by perturbation theory with r²SCAN.", "By direction, the solution came to 0.69 W/(m K) along a, 0.67 along b and 0.62 along c.", "The heat capacity is 1.95 MJ/(m³ K). In displacements as large as classical thermal motion's, the cubic forces are 15% of the harmonic ones. The strongest bonds set that figure, which says little of a loosely held atom. Over all the modes, most of which carry little heat, the phonons' widths are on average 14.6% of their frequencies, and would be 2.5% without four-phonon scattering. Four-phonon collisions make 41% of the scattering of those that carry the heat.", "Half of the heat is carried by phonons below 43 cm⁻¹, and nine tenths below 151, in a spectrum that reaches 1186 and whose widest gap runs from 620 to 978. Half is carried by free paths of over 3.7 nm, in modes that hold 0.68% of the heat capacity. Half is carried by phonons that are faster than 2.4 km/s, and half by those that live longer than 1.6 ps. These medians follow whichever modes still carry the heat, so more scattering can raise them.", "By frequency, in steps of 20 cm⁻¹ from zero, the shares of the heat are 7, 39, 20, 11, 6, 3, 3, 2, 2 and 3%, with 4% above 200. By branch, counted from the lowest at each wavevector, the first 6 carry 24, 31, 14, 3, 3 and 1%, and the other 78 together 23%.", "These are the 8 modes with the largest shares of the heat on this mesh of 175 wavevectors, each with its number of equivalent wavevectors, its frequency, speed and lifetime, and their joint share: branch 3 at q = (0, 0, 1/5), ×2, 32 cm⁻¹, 4.6 km/s, 4.6 ps, 5.4%; branch 2 at q = (0, 0, 1/5), ×2, 19 cm⁻¹, 2.8 km/s, 11 ps, 4.5%; branch 1 at q = (1/5, 0, 0), ×2, 24 cm⁻¹, 2.7 km/s, 6.1 ps, 3.6%; branch 2 at q = (1/5, 0, 0), ×2, 25 cm⁻¹, 2.6 km/s, 6.2 ps, 3.6%; branch 3 at q = (1/5, 0, 0), ×2, 42 cm⁻¹, 4.6 km/s, 1.7 ps, 3.0%; branch 2 at q = (1/5, 1/7, 1/5), ×8, 37 cm⁻¹, 2.6 km/s, 2.0 ps, 3.0%; branch 2 at q = (1/5, 0, 1/5), ×4, 30 cm⁻¹, 2.6 km/s, 3.2 ps, 2.8%; branch 2 at q = (0, 1/7, 0), ×2, 23 cm⁻¹, 2.8 km/s, 4.6 ps, 2.7%. The modes nearest Γ also stand for the longer waves that the mesh misses, so their shares, and those of the lowest frequencies, depend on the mesh. The four-phonon rates are sampled at random, so the lifetime and share of a mode that is scattered mostly that way can be far off.", "It would be 74% higher without four-phonon scattering, the same with one isotope of each element, and the same by relaxation times. Tunnelling between modes gives 57% of it, or 0.38 W/(m K), which is left out of the shares of the heat above. Our own correction for the longest sound waves, which phono3py's mesh samples poorly, gives 8% of the conductivity. In grains of 100 nm, whose walls scatter every phonon, it is 0.64 W/(m K), or 97% as much. That includes 0.38 W/(m K) of tunnelling, which was calculated again with the walls' scattering added to the modes' widths. Of the heat in those grains, tunnelling aside, half is carried below 46 cm⁻¹ and nine tenths below 156, and the lowest three branches carry 67%. With tunnelling, the conductivity within such a grain is 0.67 W/(m K) along a, 0.66 along b and 0.60 along c. Tunnelling isn't calculated again for the mean values without four-phonon scattering and with one isotope of each element, but is held at 0.38 W/(m K).", "By the fitted force constants, the lowest optical mode at Γ is 50 cm⁻¹, moving the atoms mostly along b, with 63% of its kinetic energy on O (41% on O2 and 20% on O3), 24% on K (14% on K2 and 10% on K1) and 12% on S; and the lowest mode of the waves that double the cell, at q = (0, 0, 1/2), is 34 cm⁻¹, moving the atoms mostly along b, with 45% of its kinetic energy on O (20% on O3 and 19% on O2), 37% on K (20% on K2 and 17% on K1) and 18% on S. Under 40 cm⁻¹ the fit can be off by tens of cm⁻¹, and can hide a weak instability. A mode can be low because its atoms are heavy, so these shares needn't show which atom is held most loosely.", "At 300 K its phonons are strongly damped. Heat then also shifts their frequencies, which is left out, and can change the value by a third or more. The widths and the four-phonon share may be too high, and the conductivity too low, since the crystal has stiff bonds, with phonons up to 1186 cm⁻¹, and where such bonds swing, as in a molecular ion, this method can overstate four-phonon scattering.", "A separate calculation of its harmonic spectrum, by frozen waves, found no imaginary mode at its own wavevectors.", "The remaining notes are on the crystal's structure and ground state.", "Learned potentials relaxed some other structures of this formula and put them higher, and DFT didn't calculate them, so one may still be lower."]}, "run_times": {"this_property": ["Drawing of randomly displaced supercells: 3 s on 4 vCPUs (AMD EPYC).", "r²SCAN single point, 54 runs: from 7 s (84 atoms, 3 k-points) to 32 s (140 atoms, 6 k-points) on 16 vCPUs (AMD EPYC), summing to 16 min.", "r²SCAN DFPT permittivity and Born charges with their ground state (28 atoms, 24 k-points, further k-points of its own for the field's response): 19 s on 16 vCPUs (AMD EPYC).", "phono3py and FourPhonon, phonon Boltzmann transport with three-phonon scattering and randomly sampled four-phonon processes, after a fit of force constants to given forces (28 atoms, 175 three-phonon q-points): 4.3 min on 16 vCPUs (AMD EPYC).", "Together these used 5.4 vCPU-hours."]}}